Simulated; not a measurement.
{"formula": "MnCoGe", "space_group": "P4/nmm", "property": "orbital make-up of the electronic states", "method": {"name": "r²SCAN, with Löwdin's projections of the states", "program": "our DFT code", "known_error": "In our tests on 61 crystals, our DFT code and VASP agreed within 0.05 eV on a centre and 1 point on a share nine times in ten, but another choice of orbitals often changes a share by 10 to 60% of itself, and typically moves a centre by 0.1 eV, or by 0.3 for an early metal's d and 0.7 for a metal's p."}, "notes": ["Our DFT code projects the states on free atoms' orbitals, made orthogonal by Löwdin's method, and our own script averages over energy, so counts and shares are approximate.", "A shell's centre is the mean energy of the middle 80% of its filled states, over all its element's atoms, and its marks are the means around their 10% and 90% points. Its count includes its share of the bonds, so a formally empty shell has one too.", "Energies are from the Fermi level, and states are counted down to −12 eV, or −17 for Ge 4s and Ge 4p. A shell may have gaps between its marks, so its centre is a mean and needn't be a level. Weight in a distant band can pull a mark far out, and the centre too.", "Densities of states are of both spins, and are converged to about 5%, except beside narrow peaks and in dips. Those at the Fermi level are averaged over about 0.1 eV, so beside a steep edge they take in its tail.", "The rest of the states lies in shells that aren't named, such as most elements' outer s, or in no orbital, as between the atoms. Most metals' empty p shells aren't projected on, so their neighbours' counts and shares take in part of that weight.", "The remaining notes are on the crystal's structure and ground state.", "r²SCAN puts the magnetic metals Cr, Fe and Co too low in energy beside many of their compounds, so one that has been made can seem unstable, most of all where that element is among its competing phases.", "r²SCAN can give a metal moments that are too large, or that the real one lacks, and can choose the wrong order.", "r²SCAN's large moments on Mn made several metals' volumes over 5% too large in our tests."], "caution": "The crystal's structure or ground state is in some doubt; see the notes after the results.", "values": {"filled_shells": {"Mn 3d": {"electrons_per_atom": 5.6, "centre_eV": -2.91, "lower_mark_eV": -4.5, "upper_mark_eV": -1.0}, "Co 3d": {"electrons_per_atom": 8.0, "centre_eV": -1.78, "lower_mark_eV": -4.0, "upper_mark_eV": -0.6}, "Ge 4s": {"electrons_per_atom": 1.5, "centre_eV": -9.35, "lower_mark_eV": -10.9, "upper_mark_eV": -4.2}, "Ge 4p": {"electrons_per_atom": 3.3, "centre_eV": -3.75, "lower_mark_eV": -5.8, "upper_mark_eV": -1.1}}, "states_at_the_fermi_level_per_eV_per_atom": 0.47, "mean_states_per_eV_per_atom_in_ranges_from_the_fermi_level": {"−1.5 to 0 eV": 1.21, "−0.3 to 0 eV": 0.6, "0 to 0.3 eV": 0.35, "0 to 1.5 eV": 0.49}, "shares_at_the_fermi_level_percent": {"Mn 3d": 35, "Co 3d": 34, "Ge 4p": 19, "Ge 4s": 2, "the rest": 10}, "states_at_the_fermi_level_per_eV_per_atom_of_its_element": {"Mn 3d": 0.49, "Co 3d": 0.48, "Ge 4s": 0.027, "Ge 4p": 0.27}}, "structure": {"origin_choice": 2, "cell": {"a": 3.738, "c": 5.885}, "sites": [["Mn", "2c", 0.25, 0.25, 0.3144], ["Co", "2a", 0.75, 0.25, 0], ["Ge", "2c", 0.25, 0.25, 0.7561]], "relaxed_in": "r²SCAN", "starting_structure": "a calculated one from the Alexandria database"}, "ground_state": {"method": "r²SCAN", "program": "our DFT code", "energy_above_hull_meV_per_atom": 45, "magnetic_order": "antiferromagnetic"}, "notes_on_the_results": {"notes": ["Within 1.5 eV of the Fermi level the density of states, per eV and atom and averaged over about 0.1 eV, is highest (2.00) at −0.80 eV. It stays above half of that from −1.78 to −0.63 eV, which reaches beyond those 1.5 eV. Within 1.5 eV of the Fermi level it is lowest (0.31) at +0.50 eV.", "The remaining notes are on the crystal's structure and ground state.", "The crystal lies 45 meV per atom above another structure of this formula, one built by analogy with a form of MnRhGe, in space group Ima2.", "Another structure of this formula, one from the Materials Project in space group Pnma, lies 24 meV per atom below the crystal."]}, "run_times": {"this_property": ["Our DFT code, r²SCAN single point with density of states (12 atoms, 300 k-points, 1,944-point k-mesh for the density of states, spin-polarised): 29 s on 16 vCPUs (AMD EPYC)."]}}